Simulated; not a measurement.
{"formula": "EuB2O4", "space_group": "Pbcn", "property": "band gap and magnetic moments under pressure", "method": {"name": "r²SCAN, from cells of slightly less and more volume with the shape and atoms relaxed, at 0 K", "program": "dft", "known_error": "In our tests of r²SCAN on nine mostly stiff crystals without moments, the gap's dE/d ln V was on average 1.0 eV from the measured one and its dE/dP 7 meV per GPa, though a soft crystal's error per GPa can be many times that, and those tests say nothing of a magnet's slopes."}, "notes": ["The remaining notes are on the crystal's structure and ground state.", "r²SCAN can make the volume of a compound of divalent Eu 5% too small.", "r²SCAN puts europium's filled 4f states too high, so the real gap may be much wider than r²SCAN's.", "r²SCAN can choose the wrong magnetic order, or give one to a crystal that really has none."], "caution": "The crystal's structure or ground state is in some doubt; see the notes after the results.", "structure": {"cell": {"a": 12.044, "b": 4.34, "c": 6.533}, "sites": [["Eu", "4c", 0, 0.2373, 0.25], ["B", "8d", 0.1944, 0.3281, 0.6271], ["O", "8d", 0.0911, 0.2329, 0.5949], ["O", "8d", 0.2111, 0.3525, 0.1479]], "relaxed_in": "r²SCAN", "starting_structure": "a measured one from the Crystallography Open Database"}, "values": {"gap_slope_with_pressure_meV_per_GPa": 31.2, "gap_slope_with_log_volume_eV": -1.92, "least_direct_gap_slope_with_log_volume_eV": -1.92, "log_moment_slope_with_log_volume": 0.0, "hydrostatic_bulk_modulus_GPa": 61.5}, "ground_state": {"method": "r²SCAN", "program": "dft", "energy_above_hull_meV_per_atom": 11, "band_gap_eV": 0.34, "magnetic_order": "ferromagnetic", "kind_of_order_is_decided_in_this_method": false}, "notes_on_the_results": {"notes": ["With 1% less and more volume (steps of 0.01 in ln V), and the shape and atoms relaxed, in the same magnetic order, the pressure changes by +0.62 and −0.60 GPa, which is a bulk modulus of 61.5 GPa. Each 1% of volume changes a by 0.01%, b by 0.14% and c by 0.85%.", "The r²SCAN gap changes by +20 meV when squeezed and by −18 meV when stretched, so dE/d ln V is −1.92 eV and dE/dP is 31.2 meV per GPa.", "The gap stays direct, so the least direct gap has nearly the same slope.", "The integral of the spin density's size, which is 1.01 μB per atom, changes by 0.00% when squeezed and by 0.00% when stretched, so d ln m/d ln V is 0.00. The net moment doesn't change.", "The remaining notes are on the crystal's structure and ground state.", "Going by its formulas, the lowest mixture of competing phases holds more trivalent Eu than the crystal does. r²SCAN binds that ion too weakly, and so puts the crystal too low against that mixture.", "The magnetic order is undecided, since the lowest states are too close to rank with confidence.", "The gap depends on the order: in r²SCAN and on the same k-points, another state, with opposed spins and no net moment, has a gap that is 0.09 eV wider."]}, "run_times": {"this_property": ["r²SCAN relaxation in a fixed cell, 6 runs (28 atoms, 126 k-points, spin-polarised): from 24 s (1 step) to 67 s (5 steps) on 16 vCPUs (AMD EPYC), summing to 5.0 min.", "r²SCAN single point with band energies, 3 runs (28 atoms, 126 k-points, bands at 40 k-points, spin-polarised): 24 to 28 s each on 16 vCPUs (AMD EPYC), summing to 79 s.", "Together these used 1.7 vCPU-hours."]}}